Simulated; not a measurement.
{"formula": "NiAuF", "space_group": "Pmn2_1", "property": "Bader charges", "method": {"name": "r²SCAN, with Bader's analysis of the density", "program": "our DFT code", "known_error": "In our tests on over 100 crystals, our DFT code's and VASP's mean charges of an element differed by 0.01 e in the median, and by about 0.3 e at most, in perchlorates, where our DFT code's match a calculation with all the electrons."}, "notes": ["A Bader charge is not an oxidation state: in a salt it's usually smaller, and in an alloy it also counts how the atoms share the space.", "Our own script averages the atoms' charges, and gives any maximum of the density on a bond between two like atoms of a non-metal or metalloid to those atoms.", "Electrons between the atoms, as in an electride, count as an atom's unless the density has a maximum there.", "The values leave out spin–orbit coupling.", "The remaining notes are on the crystal's structure and ground state.", "Without a U, r²SCAN can turn an insulating oxide or halide with moments into a metal.", "r²SCAN can give a metal moments that are too large, or that the real one lacks, and can choose the wrong order."], "structure": {"cell": {"a": 2.846, "b": 6.611, "c": 4.603}, "sites": [["Ni", "2a", 0, 0.1862, 0], ["Au", "2a", 0, 0.5701, 0.1838], ["F", "2a", 0, 0.9452, 0.7409]], "relaxed_in": "r²SCAN", "starting_structure": "a calculated one from the Alexandria database"}, "values": {"mean_charges_e": {"Ni": 0.98, "Au": -0.24, "F": -0.74}, "mean_basin_volumes_Å3": {"Ni": 10.6, "Au": 20.9, "F": 11.8}}, "ground_state": {"method": "r²SCAN", "program": "our DFT code", "energy_above_hull_meV_per_atom": 266, "magnetic_order": "antiferromagnetic"}, "run_times": {"this_property": ["Our DFT code, r²SCAN single point with Bader charges (6 atoms, 1,040 k-points, spin-polarised): 66 s on 16 vCPUs (AMD EPYC)."]}}